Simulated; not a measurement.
{"formula": "Fe3O4", "space_group": "Imma", "property": "core-level shift in X-ray photoemission", "of": {"line": "O 1s", "reference": "IrO₂, in space group 136"}, "method": {"name": "r²SCAN without a U or spin–orbit coupling, with a core electron lifted to the Fermi level on one atom in a supercell of 56 atoms, and the valence electrons relaxed (ΔSCF). Our own script subtracts the reference crystal's result", "program": "VASP 6.6.1", "known_error": "Our only tests on magnets were ten lines of Fe, Co, Ni, NiO, Co₃Sn₂S₂, CuBi₂O₄ and VN (to which r²SCAN gives moments), of which divalent Cu's lay 1.5 eV below the measured one, and the others from 0.7 below to 0.4 above, while in ionic oxides without moments most lines were about 1 eV too high."}, "notes": ["The sites of O are numbered as the structure lists them, and a value without a site is the mean over its atoms.", "A positive shift is a higher binding energy than the reference's. The initial-state part is from the level's depth in the ground state, and the screening part is positive where the hole is screened less well than in the reference. Satellites, vibrations and surfaces are left out.", "The level's depth is from the crystal's own cell, and the screening part from two runs of the supercell with the same settings, with the hole and without. There the hole's atom is a species of its own, and the others may have softer PAW files.", "The reference was calculated at its measured structure.", "The remaining notes are on the crystal's structure and ground state.", "In our tests on oxides, the gap in r²SCAN with a U missed measured ones by 0.5 eV on average, and was about as often too wide as too narrow.", "r²SCAN+U can choose the wrong magnetic order, or give one to a crystal that really has none."], "caution": "Some of these results are doubtful; see the notes after them.", "structure": {"cell": {"a": 5.914, "b": 5.979, "c": 8.506}, "sites": [["Fe", "4a", 0, 0, 0], ["Fe", "4c", 0.25, 0.25, 0.25], ["Fe", "4e", 0, 0.25, 0.6309], ["O", "8h", 0, 0.0041, 0.2382], ["O", "8i", 0.2358, 0.25, 0.9982]], "relaxed_in": "r²SCAN+U (U = 2.5 eV on Fe)", "starting_structure": "a calculated one from the Materials Project"}, "values": {"binding_energy_from_the_fermi_level_eV": 529.83, "binding_energy_shift_eV": -0.17, "initial_state_part_eV": -0.27, "screening_part_eV": 0.1, "binding_energy_from_the_fermi_level_by_site_eV": {"O1": 529.84, "O2": 529.82}, "binding_energy_shift_by_site_eV": {"O1": -0.16, "O2": -0.18}, "initial_state_part_by_site_eV": {"O1": -0.25, "O2": -0.28}, "screening_part_by_site_eV": {"O1": 0.09, "O2": 0.1}, "counted_from": "the Fermi level", "reference_counted_from": "the Fermi level"}, "ground_state": {"method": "r²SCAN+U", "program": "our DFT code", "energy_above_hull_meV_per_atom": 0, "magnetic_order": "ferrimagnetic"}, "notes_on_the_results": {"notes": ["The spins were started in the crystal's ferrimagnetic order, but without its U. The reference, IrO₂, is calculated with no moments allowed, so any shift includes what the moments themselves do.", "A magnetic oxide or halide that has no gap here may be a false metal, whose orbitals can rearrange throughout the supercell once the hole lowers the symmetry, and so make the hole too cheap. A cell of 14 atoms gives the same cost within 0.2 eV, which shows no sign of such a rearrangement. It doesn't tell whether the real crystal has a gap.", "Its ground state has a gap, but any that it has in VASP's r²SCAN is too narrow to be told from none on this mesh, so it is treated as a metal."]}, "run_times": {"this_property": ["VASP, r²SCAN ground state with its core levels, 2 runs: 61 s (6 atoms, 1,408 k-points) and 9.4 min (14 atoms, 245 k-points, spin-polarised) on 16 vCPUs (AMD EPYC).", "VASP, r²SCAN ΔSCF core-level binding energy from a ground state and a core-hole run, 5 runs: from 15 min (48 atoms, 75 k-points) to 1.8 h (56 atoms, 36 k-points, spin-polarised) on 16 vCPUs, summing to 3.9 h.", "Together these used 65 vCPU-hours.", "Its runs, timed or not, include those on its reference."]}}